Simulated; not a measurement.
{"formula": "C12H10CuN6S2", "space_group": "C2/c", "property": "refractive index and optical absorption", "method": {"name": "r²SCAN+rVV10 by independent particles, moved to HSE06's gap, without excitons, local fields, phonons or spin–orbit coupling", "program": "dft", "known_error": "We have no test on magnets, and in our tests on 54 other crystals with direct gaps over 1.2 eV, it missed the refractive index measured below the gap by 3% on average."}, "notes": ["The onsets share the error of HSE06's gap. In our tests on 44 magnetic insulators of 3d metals, HSE06 missed the measured gap, mostly an edge of absorption, by 0.7 eV on average, and was usually too wide.", "Coordinates of k are in the reciprocal axes of the conventional cell.", "The remaining notes are on the crystal's structure and ground state.", "Without a U, the gap in r²SCAN+rVV10 of a compound with moments on an open d shell can be several times too narrow.", "r²SCAN+rVV10 can choose the wrong magnetic order, or give one to a crystal that really has none."], "caution": "Some of these results are doubtful; see the notes after them.", "values": {"refractive_index_at_long_wavelengths": 1.96, "electronic_permittivity": 3.83, "refractive_index_at_589_nm": 2.08, "refractive_index_at_589_nm_by_polarisation": {"at 33° from c": 1.75, "along b": 2.16, "at 32° from a": 2.29}, "birefringence_at_long_wavelengths": 0.406, "birefringence_at_589_nm": 0.535, "abbe_number": null, "onset_of_direct_absorption_at_1_per_μm_eV": 2.3, "onset_above_band_gap_eV": 0.01, "onset_of_direct_absorption_at_10_per_μm_eV": 3.37, "direct_absorption_at_589_nm_per_μm": 0, "efficiency_of_an_ideal_solar_cell_0.5_μm_thick_by_direct_absorption_percent": 13.0}, "structure": {"cell": {"a": 8.641, "b": 14.848, "c": 10.34, "beta": 89.66}, "sites": [["Cu", "4e", 0, 0.1042, 0.25], ["C", "8f", 0.0755, 0.2876, 0.2815], ["C", "8f", 0.1247, 0.2346, 0.6312], ["C", "8f", 0.152, 0.3614, 0.3407], ["C", "8f", 0.1609, 0.0434, 0.9077], ["C", "8f", 0.1928, 0.1512, 0.6228], ["C", "8f", 0.2143, 0.3071, 0.6713], ["N", "8f", 0.083, 0.4416, 0.3647], ["N", "8f", 0.1225, 0.015, 0.3381], ["N", "8f", 0.1419, 0.2048, 0.2877], ["H", "8f", 0.0327, 0.4478, 0.1391], ["H", "8f", 0.0062, 0.2447, 0.6012], ["H", "8f", 0.145, 0.4932, 0.402], ["H", "8f", 0.1298, 0.0943, 0.584], ["H", "8f", 0.1722, 0.3757, 0.67], ["S", "8f", 0.2176, 0.1223, 0.0046]], "relaxed_in": "r²SCAN+rVV10", "starting_structure": "a measured one from the Crystallography Open Database"}, "ground_state": {"method": "r²SCAN+rVV10", "program": "dft", "energy_above_hull_meV_per_atom": 204, "magnetic_order": "antiferromagnetic", "kind_of_order_is_decided_in_this_method": false}, "notes_on_the_results": {"notes": ["Every transition is moved up by 1.31 eV, which makes the least direct gap 2.30 eV, as in HSE06. That is also its band gap.", "The transition across r²SCAN+rVV10's least direct gap, at a point near k = (0.61, 0, 0.35), is weak: its Kane energy 2|p|²/m is 0.03 eV, as a mean over polarisations. The first transition at that point whose mean Kane energy is 1 eV or more lies 1.07 eV higher.", "Some polarisation reaches 1 per μm at 2.30 eV, and each has done so by 2.84 eV. But they don't all reach it at once until 3.07 eV.", "Up to 9 eV, the mean ε₂, smoothed by 0.1 eV, has peaks of 0.37 at 2.4 eV, 2.6 at 3.6 eV, 2.0 at 4.6 eV and 6.3 at 6.9 eV.", "The mean index rises by 0.0363 from 656 to 486 nm, for an Abbe number of 29.8, which doesn't count, since the crystal absorbs at or near those wavelengths.", "Sunlight (AM1.5G) offers 9.0 mA/cm² above the band gap of 2.30 eV, of which a film 500 nm thick on a mirror, with no reflection at its front, absorbs 7.1. With only the radiative loss of a perfect absorber with that gap, a film's efficiency would be 13.0%. That is as uncertain as the absorption near the edge.", "The shift exceeds the gap that it corrects, so the strength of the absorption near the edge is uncertain. Where that absorption is strong, the index is uncertain too, even at long wavelengths. In a magnet one shift for all transitions is crude, and those within an ion's own shell, which colour many such crystals, are missing. Local fields, which are strong in a molecule or a molecular ion, would lower the index most along its bonds, and can halve the birefringence.", "The remaining notes are on the crystal's structure and ground state.", "Its volume ends 6% smaller than in the measured structure from which it began. The calculation leaves out thermal and zero-point expansion.", "The magnetic order is undecided, since the lowest states are too close to rank with confidence."]}, "run_times": {"this_property": ["HSE06 single point with band energies (62 atoms, 12 k-points, bands at 5 k-points, spin-polarised): 2.5 min on 32 vCPUs (Intel Xeon).", "r²SCAN+rVV10 single point with independent-particle optics (62 atoms, 63 k-points, 275 bands, k·p interpolation between the k-points, spin-polarised): 2.2 min on 16 vCPUs (AMD EPYC).", "r²SCAN+rVV10 single point with independent-particle optics (62 atoms, 63 k-points, 1 k-point for the optics, 75 empty bands, spin-polarised): 4.2 min on 16 vCPUs (Intel Xeon).", "Together these used 3.0 vCPU-hours."]}}